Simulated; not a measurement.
{"formula": "CuMn2O6", "space_group": "P-31m", "property": "orbital make-up of the electronic states", "method": {"name": "r²SCAN+U (U = 3 eV on Cu and 1.7 eV on Mn), with Löwdin's projections of the states", "program": "our DFT code", "known_error": "In our tests on eleven compounds of Cr to Ni, VASP's U, which acts on other orbitals than our DFT code's, gave the d states 1 to 9 points more of the valence edge, in one made the lowest empty state another band's, and moved the d states' centre up by up to 0.4 eV and the anion's p down by up to 0.6 in the five where those were compared, while another choice of orbitals often changes a share by 10 to 60% of itself."}, "notes": ["Our DFT code projects the states on free atoms' orbitals, made orthogonal by Löwdin's method, and our own script averages over energy, so counts and shares are approximate.", "A shell's centre is the mean energy of the middle 80% of its filled states, over all its element's atoms, and its marks are the means around their 10% and 90% points. Its count includes its share of the bonds, so a formally empty shell has one too.", "What a shell has below the lowest energy that is counted, as in the 2s bands of N, O and F, is left out, so its count can be short.", "Energies are from the Fermi level, and states are counted down to −12 eV. A shell may have gaps between its marks, so its centre is a mean and needn't be a level. Weight in a distant band can pull a mark far out, and the centre too.", "The U lowers the filled states of the shell that it acts on and raises the empty ones, so these figures depend on its size.", "Densities of states are of both spins, and are converged to about 5%, except beside narrow peaks and in dips. Those at the Fermi level are averaged over about 0.1 eV, so beside a steep edge they take in its tail.", "The rest of the states lies in shells that aren't named, such as most elements' outer s, or in no orbital, as between the atoms. Most metals' empty p shells aren't projected on, so their neighbours' counts and shares take in part of that weight.", "The remaining notes are on the crystal's structure and ground state.", "r²SCAN+U can choose the wrong magnetic order, or give one to a crystal that really has none."], "caution": "The crystal's structure or ground state is in some doubt; see the notes after the results.", "values": {"filled_shells": {"Cu 3d": {"electrons_per_atom": 9.0, "centre_eV": -4.56, "lower_mark_eV": -6.5, "upper_mark_eV": -2.3}, "Mn 3d": {"electrons_per_atom": 4.8, "centre_eV": -4.43, "lower_mark_eV": -6.5, "upper_mark_eV": -1.7}, "O 2p": {"electrons_per_atom": 4.8, "centre_eV": -3.48, "lower_mark_eV": -6.3, "upper_mark_eV": -1.0}}, "states_at_the_fermi_level_per_eV_per_atom": 0.41, "mean_states_per_eV_per_atom_in_ranges_from_the_fermi_level": {"−1.5 to 0 eV": 0.48, "−0.3 to 0 eV": 0.36, "0 to 0.3 eV": 0.36, "0 to 1.5 eV": 0.22}, "shares_at_the_fermi_level_percent": {"O 2p": 72, "Cu 3d": 14, "Mn 3d": 10, "the rest": 3}, "states_at_the_fermi_level_per_eV_per_atom_of_its_element": {"Cu 3d": 0.52, "Mn 3d": 0.19, "O 2p": 0.44}}, "structure": {"cell": {"a": 4.856, "c": 4.164}, "sites": [["Cu", "1a", 0, 0, 0], ["Mn", "2d", "1/3", "2/3", 0.5], ["O", "6k", 0.3539, 0, 0.2552]], "relaxed_in": "r²SCAN+U (U = 3 eV on Cu and 1.7 eV on Mn)", "starting_structure": "a calculated one, made by putting other elements into a structure from the Materials Project or the Crystallography Open Database and relaxing it with the learned potential PET-OMat"}, "ground_state": {"method": "r²SCAN+U", "program": "our DFT code", "energy_above_hull_meV_per_atom": 151, "magnetic_order": "ferrimagnetic"}, "notes_on_the_results": {"notes": ["Within 1.5 eV of the Fermi level the density of states, per eV and atom and averaged over about 0.1 eV, is highest (0.97) at −1.15 eV. Within 1.5 eV of the Fermi level it is lowest (0.047) at the upper end of that range.", "The remaining notes are on the crystal's structure and ground state.", "In its magnetic order, a distortion strains the crystal by up to 2.7% and shifts atoms by up to 0.07 Å, which is averaged out in the structure that is given.", "The electrons with a U may settle in several states, and this is the lowest that a search found in this cell.", "The crystal comes out as a metal with its U, which suits insulators: a U favours moments, and an order of charges or orbitals that would open a gap can be missed."]}, "run_times": {"this_property": ["Our DFT code, r²SCAN+U single point with density of states (9 atoms, 9×9×9 k-mesh, 16×16×16 k-mesh for the density of states, spin-polarised): 76 s on 16 vCPUs (AMD EPYC)."]}}